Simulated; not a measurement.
{"step": "Si(CH3)3(OC(CH3)(CHC(CH3)(O)))* → acac* + Si(CH3)3*", "abbreviations": {"acac": "acetylacetonate, C5H7O2"}, "face": "Cu(111)", "about": "Part of a network of reactions for the thermal atomic layer deposition of Cu on itself. The slab was cut from the crystal at rev-vdW-DF2's lattice (a = 3.608 Å), and is 6.2 Å thick, with its lowest 50% of atoms held. In rev-vdW-DF2's tests of this slab with Cl, CO and an adatom, a finer k-mesh than the energies' moved an energy of adsorption by up to 0.02 eV (1.4%), a wider cell (where the site was the same) by 0.03 eV (2.2%), and more held layers by 0.04 eV (3.0%), where the percentages are of those energies' mean size.", "method": "Plane-wave PAW DFT in our DFT code. rev-vdW-DF2 made the structures and vibrations, from starts that learned potentials proposed, and r²SCAN+rVV10, optB88-vdW and RPBE are single points on those structures. optB88-vdW is close kin to rev-vdW-DF2, so their agreement shows little, and RPBE has no dispersion, so it binds large fragments too weakly. A star marks what is adsorbed. Each fragment is alone in its cell on a clean face, where a film that grows is crowded and rough. Energies are electronic, with no zero-point energy unless they say so. The slab is Cu100, with its lowest 50 atoms held, in a cell of 1.41 nm² by 25 Å, with a dipole correction. Its k-mesh is 2×2 shifted for structures and 3×3 shifted for energies, which are extrapolated from a Gaussian smearing of 0.2 eV. Each energy had a search for lower electronic states. rev-vdW-DF2's also tested for a magnet, and the other methods have spin only where it found one. Wavenumbers are with the slab held still, so by the reduced mass the stretch of a bond to one of its atoms is too low, by up to about half where that atom is much the lighter. Reactants and products are each at their lowest found, and apart, from runs that aren't among those timed here. For a metal complex that any cycle doses, a whole silane, H2, O2, O3 and N2O, that is only among the forms in which it lands from the gas. Free molecules and solids were relaxed in rev-vdW-DF2 too, in cells and meshes of their own, and each method has one cutoff for them and the slab. Atoms count as bonded within 1.22 times the sum of their covalent radii plus 0.1 Å, and hollows of different stacking aren't told apart.", "search": "The learned potential PET-MAD began 18 scans and 40 guesses with the bonds half made, and refined the lowest, which it also tried at 24 other places. Another learned potential climbed from 32 copies of the lowest tops. DFT tried 4 of the lowest paths, and a lower one may exist. Moves between sites and conformers are taken to be faster than the step. One calculator jumped between all these structures, which is the likely cause of any warning on its trajectory's energy.", "known_errors": ["Against 15 barriers of small molecules on Ru, Rh, Ir and NiAl, derived from measurements (three are those of functionals that match molecular beams, one of them RPBE), the mean absolute error was 0.41 eV (46% of the mean size) in rev-vdW-DF2, 0.50 (55%) in r²SCAN+rVV10, 0.35 (39%) in optB88-vdW and 0.16 (18%) in RPBE. On average rev-vdW-DF2 put the 7 from the gas 0.56 eV (77%) too low, the 5 splittings on the surface 0.29 eV (31%) too low and the 3 recombinations 0.28 eV (22%) too high. In rev-vdW-DF2, 29 differences between them of over 0.2 eV (0.87 on average) were 58% off, and 86% had the right sign. So rev-vdW-DF2 missed our pass mark (0.2 eV and 25%, with differences under 50% off and 85% right in sign). RPBE met it. Trends between faces are barely tested. No measured case had a halogen, a precursor or a large ligand, or was on Mo or a silicide.", "A random 162 steps were searched again on PET-MAD alone, about three times as hard and from another seed. In rev-vdW-DF2 its top was over 0.1 eV lower (about 14% of a typical barrier) in 24, and that much higher in 11. Only 10 of the lower ones were converged saddles that lead to the products, and those were at most 0.5 eV lower.", "As a test of the program alone, VASP made r²SCAN+rVV10 single points on the same structures for 1099 steps of smaller fragments without spin. Its barriers differed from our DFT code's by a mean 0.004 eV (0.6% of their mean size), and by at most 0.03."], "outcome": "The top is a saddle that was converged on DFT's forces, with a negative curvature along its mode. DFT relaxations from its two sides gave the structures before and after it. Those could stop at 0.05 eV/Å, so either may be a shelf and no true minimum.", "top_above_the_reactants_eV": {"rev-vdW-DF2": 1.54, "r²SCAN+rVV10": 1.47, "optB88-vdW": 1.56, "RPBE": 2.14, "range": "0.67 eV, 40% of their mean size (0.09 eV without RPBE)"}, "top_above_the_free_molecule_eV": {"rev-vdW-DF2": 0.5, "r²SCAN+rVV10": 0.1, "optB88-vdW": 0.31, "RPBE": 2.61, "range": "2.51 eV, 285% of their mean size (0.40 eV without RPBE)", "signs": "agree"}, "reaction_energy_eV": {"rev-vdW-DF2": 0.55, "r²SCAN+rVV10": 0.24, "optB88-vdW": 0.63, "RPBE": 0.91, "range": "0.67 eV, 115% of their mean size (0.39 eV without RPBE)", "signs": "agree"}, "rates": {"about": "By transition-state theory, at kT/h over the highest in free energy of the top and the two sides, with no tunnelling, diffusion or count of equivalent paths. Where two fragments meet, a constant is per site, and is to be multiplied by both coverages. The adsorbate's atoms vibrate harmonically on a rigid slab, with imaginary modes and those under 50 cm⁻¹ raised to that, which understates the entropy of what is loosely bound.", "°C": [200, 300, 400], "forward": {"rev-vdW-DF2_zero_point_change_to_the_top_eV": -0.06, "rev-vdW-DF2_prefactor_over_the_top_at_300_°C_per_s": "2.1e+12", "log10_rate_constant_per_s": {"rev-vdW-DF2": [-3.5, -0.7, 1.3], "r²SCAN+rVV10": [-2.7, -0.1, 1.8], "optB88-vdW": [-3.7, -0.9, 1.1], "RPBE": [-9.9, -6.0, -3.2], "range": [7.2, 5.9, 5.0], "range_without_RPBE": [1.0, 0.8, 0.7]}}, "backward": {"rev-vdW-DF2_zero_point_change_to_the_top_eV": 0.0, "rev-vdW-DF2_prefactor_over_the_top_at_300_°C_per_s": "7.3e+11", "log10_rate_constant_per_s": {"rev-vdW-DF2": [1.4, 3.2, 4.5], "r²SCAN+rVV10": [-1.1, 1.1, 2.7], "optB88-vdW": [2.1, 3.8, 5.0], "RPBE": [-1.2, 1.1, 2.7], "range": [3.3, 2.7, 2.3], "range_without_RPBE": [3.2, 2.7, 2.3]}}, "from_the_gas": {"about": "Of an ideal gas that is trapped at every collision, and then either leaves or takes this step, on 15 sites a nm².", "collisions_per_site_and_s_at_10_Pa": [6200.0, 5600.0, 5200.0], "log10_chance_per_collision": {"rev-vdW-DF2": [-11.8, -10.8, -10.1], "r²SCAN+rVV10": [-7.6, -7.3, -7.1], "optB88-vdW": [-9.8, -9.2, -8.7], "RPBE": [-34.4, -29.4, -25.9], "range": [26.8, 22.1, 18.8], "range_without_RPBE": [4.2, 3.5, 3.0]}}}, "in_rev-vdW-DF2": {"apart": {"Si(CH3)3(OC(CH3)(CHC(CH3)(O)))*": "O to 1 Cu", "acac*": "O to 2 Cu (×2)", "Si(CH3)3*": "Si to 3 Cu"}, "along_the_path": {"before": {"eV_against_the_top_on_the_structures_mesh": -1.42, "parting_O14–Si15_Å": 1.71, "bonded": "O to 1 Cu"}, "top": {"eV_against_the_top_on_the_structures_mesh": 0.0, "parting_O14–Si15_Å": 2.1, "bonded": "O to 1 Cu (×2); Si to 1 Cu"}, "after": {"eV_against_the_top_on_the_structures_mesh": -0.96, "parting_O14–Si15_Å": 3.88, "bonded": "O to 1 Cu (×2); C to 1 Cu; Si to 2 Cu"}}, "at_the_top": {"bonds_to_the_slab_Å": {"O6–Cu(s)": [2.02], "O14–Cu(s)": [2.07], "Si15–Cu(s)": [2.7]}, "own_bonds_Å": {"C1–C5": 1.51, "C5–O6": 1.27, "C5–C7": 1.43, "C7–C9": 1.39, "C9–C10": 1.5, "C9–O14": 1.32, "O14–Si15": 2.1, "Si15–C16": 1.89, "Si15–C20": 1.89, "Si15–C24": 1.93}, "bader_charge_e": -0.34, "bader_charges_e": {"C1": -0.01, "C5": 0.82, "O6": -1.14, "C7": -0.07, "C9": 0.66, "C10": 0.01, "O14": -1.23, "Si15": 2.42, "C16": -0.68, "C20": -0.7, "C24": -0.64}, "work_function_eV": {"clean": 5.04, "with_it": 4.16}, "d_band_centre_of_the_bonded_atoms_when_clean_eV": -2.45, "largest_move_of_a_slab_atom_Å": 0.13, "wavenumbers_cm-1": "180i 29 40 43 64 67 70 80 89 107 130 143 150 169 176 196 207 220 248 252 266 304 341 372 388 485 521 566 605 613 618 669 685 687 751 793 803 820 837 892 908 976 989 997 1005 1165 1176 1209 1232 1241 1329 1333 1342 1371 1375 1393 1397 1401 1403 1410 1411 1417 1433 1464 1527 2860 2914 2919 2928 2935 2940 2977 2990 2992 2995 3013 3018 3030 3035 3038 3089", "structure_Å": "C1 0.00 0.00 3.35; H2 -0.63 -0.66 2.74; H3 -0.48 0.10 4.34; H4 0.99 -0.46 3.50; C5 0.09 1.37 2.72; O6 -0.93 1.80 2.10; C7 1.29 2.12 2.92; H8 2.10 1.59 3.44; C9 1.47 3.49 2.77; C10 2.67 4.14 3.37; H11 3.16 4.80 2.63; H12 3.40 3.40 3.73; H13 2.37 4.78 4.22; O14 0.62 4.26 2.11; Si15 -0.54 5.87 2.79; C16 -1.16 4.63 4.07; H17 -1.80 3.88 3.58; H18 -0.34 4.09 4.57; H19 -1.76 5.15 4.83; C20 0.89 6.97 3.33; H21 1.86 6.74 2.86; H22 1.02 6.90 4.43; H23 0.65 8.02 3.09; C24 -2.03 7.09 2.86; H25 -1.89 8.00 2.25; H26 -2.07 7.40 3.92; H27 -2.99 6.63 2.59; Cu(s) -0.91 1.82 0.08; Cu(s) 0.40 4.05 0.06; Cu(s) -0.88 6.23 0.13"}}, "notes": ["Si(CH3)3(OC(CH3)(CHC(CH3)(O)))* is taken as it lands from the gas, with no full bond from its Si to the slab. A form with one may be much lower, and may be the one in which it lands on another face.", "Whatever has over nine atoms other than H is in a wider cell than the rest. Each energy is taken against its own cell's clean slab.", "In RPBE the reactant lies above the free molecule at this structure, so that method's rates here mean little."], "run_times": ["a search for a fragment's poses with the learned potential PET-MAD (127 atoms): 1,909 s on 16 vCPUs (Intel Xeon).", "a search for a step's saddles with the learned potential PET-MAD (127 atoms): 2,516 s on 16 vCPUs (AMD EPYC).", "rev-vdW-DF2 search for a saddle and its ends in our DFT code, with the learned potential PET-MAD choosing the steps, 2 runs (127 atoms): 1,377 to 8,113 s each on 16 vCPUs (AMD EPYC, Intel Xeon).", "rev-vdW-DF2 relaxation of a slab in our DFT code (100 atoms): 52 s on 16 vCPUs (AMD EPYC).", "rev-vdW-DF2 single point on a slab in our DFT code, with a search for lower electronic states, 3 runs (100 to 127 atoms): 39 to 1,938 s each on 16 vCPUs (AMD EPYC, Intel Xeon).", "r²SCAN+rVV10 single point on a slab in our DFT code, with a search for lower electronic states, 2 runs (100 to 127 atoms): 264 to 610 s each on 16 vCPUs (AMD EPYC, Intel Xeon).", "optB88-vdW single point on a slab in our DFT code, with a search for lower electronic states, 2 runs (100 to 127 atoms): 164 to 194 s each on 16 vCPUs (AMD EPYC, Intel Xeon).", "RPBE single point on a slab in our DFT code, with a search for lower electronic states, 2 runs (100 to 127 atoms): 91 to 118 s each on 16 vCPUs (AMD EPYC, Intel Xeon).", "searches for saddles and their ends with a learned potential, and not DFT (127 atoms): 29 s on one shared H100.", "rev-vdW-DF2 force constants of an adsorbate by finite differences in our DFT code, 5 runs (127 atoms): 1,470 to 3,287 s each on 16 vCPUs (AMD EPYC, Intel Xeon)."]}